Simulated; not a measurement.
{"property": "local vibrational modes of a defect", "host": "bulk 2H-WS₂", "formula": "WS2", "defect": "C on a site of S", "symbol": "C_S", "charge": "0", "space_group_of_the_host": "P6_3/mmc", "series": ["Local modes of an atom on a site of S in bulk 2H-WS₂", "Local modes of C_S in bulk 2H-WS₂, by charge", "Local modes of C_S(0) across hosts"], "method": "Every value is calculated by DFT, and not measured, in the plane-wave PAW program VASP 6.6.1, and is in the meta-GGA r²SCAN unless it's under another method's name. The cell has 72 sites, on the measured lattice (Schutte et al., Journal of Solid State Chemistry, 1987, doi:10.1016/0022-4596(87)90057-0), with one mean-value k-point, a cutoff of 500 eV and the PAW files C_GW_new, S_GW and W_sv_GW. Each run began with a rough one in PBEsol. The form and spin that it starts from were the lowest at this charge in HSE06, in a search of many sites, shapes and spins in our DFT code, on an earlier build, in which this charge is stable for some Fermi levels. That leaves out states whose carrier spreads into the host's bands. Such a search misses a lower form in about 4% of cases. r²SCAN relaxed that start, and moved the light atom (C#1) by ±0.02 Å along three axes. The other force constants began as the perfect supercell's in r²SCAN, with guessed springs for new bonds. Those that a local mode needs were then calculated, by further moves along it, until at least 95% of it lay along calculated moves. That analysis is by our own code. To compare methods, the screened hybrid HSE06 and the GGAs PBEsol and RPBE were each set to relax the defect in that cell, and to move it there along the highest of those modes, up to three (only the highest of a degenerate set), allowing for a small change in their shape. All keep that one lattice. Each method's own would change its values. There is no dispersion term, spin–orbit coupling, temperature or zero-point expansion of the lattice.", "lab_check": "For modes of heavier atoms, r²SCAN passed a check against 45 measured lines in semiconductors, with none in an oxide. It found no mode for one. Its harmonic values of the rest were 2.0% off on average and 9% at worst, and its changes between defects in one host were 8% off, with the right sign in 269 of the 270 that were over 3%. HSE06 was about 2% off, and PBEsol and RPBE 3 to 4% too low. Over both H and heavier atoms, 45 isotope shifts were 4.6% off. Most of the measured lines were read in abstracts, reviews and tables, and no mode in a gap of the host's bands was among them.", "known_error": "In 95 defects in oxides, nitrides and other crystals with wide gaps, a cell of about twice this size changed local modes by 0.5% on average and 2.6% at most, but for one that relaxed otherwise. A 2×2×2 k-mesh changed those of about 120 defects by 0.2% on average and 3% at most. Harder PAW files at 950 eV changed 115 defects' modes by 0.5% on average and 7% at most. Moving every atom changed three defects' by at most 0.2%. A mode near a band's edge can count as local in one cell and not in another, and one can be missed if it's weakly localised, above all in a gap, or if it lies mostly on a displaced neighbour. Under 1,000 cm⁻¹ HSE06's values, which come from its forces, are now and then rough. ", "definitions": "A local mode here lies outside the perfect crystal's phonon bands (over 1% above their top, or in a gap and 2.5% clear of them), and has at least 30% of its kinetic energy on the light atoms and their neighbours. The defect's other atoms may have modes of their own, which are given apart, and only where they were calculated and lie over 2% above the bands. The point group is that of the atoms within about 3 Å of the defect, to 0.05 Å. Modes that it makes degenerate are given as one, at their mean, since the cell's shape and its k-points can split them, and can lower the point group too. Wavenumbers are harmonic unless they're called anharmonic, and are for each element's commonest isotope. Whether a mode shows in infrared absorption or Raman scattering isn't calculated. A light atom's force constants and own wavenumbers are with every other atom held, along its three principal axes, and aren't lines of a spectrum. Its quartiles are those of the wavenumbers among which its kinetic energy along that axis is shared once all atoms move. Inside the host's bands these are rough, since they rest mostly on the perfect crystal's force constants, and are no sharp lines. A small v is a vacancy.", "structure_in_r²SCAN": {"shape": "One C lies 0.61 Å from a 3-fold site of S, with 3 W at 2.02 Å and 1 S at 2.62 Å.", "point_group": "C3v", "atoms_Å": {"C#1": "0.000 0.000 0.000", "W#2": "1.538 -0.891 -0.953", "W#3": "-1.538 -0.892 -0.955", "W#4": "0.000 1.777 -0.963"}, "largest_force_left_eV/Å": 0.005}, "electrons_in_r²SCAN": {"net_spin_μB": 0, "least_gap_within_one_spin_at_the_k_point_eV": 0.82, "energies_of_other_net_spins_above_it_unrelaxed_eV": {"2 μB": 0.65}}, "top_of_the_host's_phonon_bands_in_r²SCAN": "449 cm⁻¹, from the force constants of a perfect cell of 120 sites. Those lack the long-range field of the longest longitudinal optical waves, which may lie higher, or in a gap. Without that field a gap among the optical bands can also close, and a mode in it then isn't listed.", "local_modes": [{"r²SCAN_wavenumber_cm⁻¹": 661, "degeneracy": 2, "split_in_this_cell_into_cm⁻¹": [665, 657], "lies": "47% above the host's phonon bands", "shares_of_its_kinetic_energy": {"C#1": 0.96}, "isotopes_in_r²SCAN": [{"change": "¹³C in place of ¹²C at C#1", "wavenumber_cm⁻¹": 636, "shift_cm⁻¹": -24.9}], "by_method_cm⁻¹": {"r²SCAN": 665, "HSE06": 670, "PBEsol": 657, "RPBE": 650}, "methods'_range_as_%_of_their_mean": 3.0}, {"r²SCAN_wavenumber_cm⁻¹": 646, "degeneracy": 1, "lies": "44% above the host's phonon bands", "shares_of_its_kinetic_energy": {"C#1": 0.93, "W#4": 0.03}, "moves_for_a_longest_of_1": {"C#1": "0.02 -0.20 0.98"}, "changes_of_bonds_with_those_moves": {"C#1–W#2": 0.39, "C#1–W#3": 0.42, "C#1–W#4": 0.68}, "direction_of_C#1's_move": "11° from the c axis", "isotopes_in_r²SCAN": [{"change": "¹³C in place of ¹²C at C#1", "wavenumber_cm⁻¹": 622, "shift_cm⁻¹": -23.5}], "by_method_cm⁻¹": {"r²SCAN": 646, "HSE06": 651, "PBEsol": 631, "RPBE": 632}, "methods'_range_as_%_of_their_mean": 3.2}], "light_atoms_in_r²SCAN": [{"atom": "C#1", "neighbours_Å": {"W#2": 2.017, "W#3": 2.019, "W#4": 2.021}, "principal_axes": [{"axis": "-0.99 0.14 0.03", "force_constant_eV/Å²": 18.8, "own_wavenumber_cm⁻¹": 652, "quartiles_cm⁻¹": [660, 660, 660]}, {"axis": "0.14 0.98 0.10", "force_constant_eV/Å²": 18.4, "own_wavenumber_cm⁻¹": 645, "quartiles_cm⁻¹": [660, 660, 660]}, {"axis": "0.02 -0.11 0.99", "force_constant_eV/Å²": 17.2, "own_wavenumber_cm⁻¹": 624, "quartiles_cm⁻¹": [650, 650, 650]}]}], "bonds_by_method_Å": {"mean from C#1 to W#2, W#3 and W#4": {"r²SCAN": 2.019, "HSE06": 2.014, "PBEsol": 2.021, "RPBE": 2.029}}, "host_crystal": {"primitive_cell_Å": ["3.1530 0.0000 0.0000", "-1.5765 2.7306 0.0000", "0.0000 0.0000 12.3230"], "supercell_matrices": {"72 sites": [[-2, 2, 0], [-4, -2, 0], [1, 0, 1]]}}, "run_times": ["r²SCAN relaxation, force constants and local modes, in VASP, in the small cell (72 atoms): 2,189 s on 16 vCPUs (Intel Xeon).", "HSE06 relaxation and displacements, in VASP, in the small cell (72 atoms): 3,370 s on 32 vCPUs (AMD EPYC).", "PBEsol relaxation and displacements, in VASP, in the small cell (72 atoms): 480 s on 16 vCPUs (AMD EPYC).", "RPBE relaxation and displacements, in VASP, in the small cell (72 atoms): 498 s on 16 vCPUs (Intel Xeon).", "r²SCAN single point at another spin, in VASP, in the small cell (72 atoms): 403 s on 16 vCPUs (AMD EPYC)."]}